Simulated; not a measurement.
{"formula": "FeO", "space_group": "C2/m", "property": "refractive index and optical absorption", "method": {"name": "r²SCAN+U by independent particles, moved to HSE06's gap, without excitons, local fields, phonons or spin–orbit coupling", "program": "dft", "known_error": "We have no test on magnets, and in our tests on 54 other crystals with direct gaps over 1.2 eV, it missed the refractive index measured below the gap by 3% on average."}, "notes": ["In a magnet one shift for all transitions is crude, and those within an ion's own shell, which colour many such crystals, are missing.", "The onsets share the error of HSE06's gap. In our tests on 44 magnetic insulators of 3d metals, HSE06 missed the measured gap, mostly an edge of absorption, by 0.7 eV on average, and was usually too wide.", "The remaining notes are on the crystal's structure and ground state.", "A real form can lie above another if it is made at high pressure or temperature. DFT can also misrank two forms, as r²SCAN puts rutile above anatase, and hcp Co above bcc.", "In our tests on oxides, the gap in r²SCAN with a U missed measured ones by 0.5 eV on average, and was about as often too wide as too narrow.", "r²SCAN+U can choose the wrong magnetic order, or give one to a crystal that really has none.", "With a U, an order of the d orbitals can distort a crystal far more than it really does."], "caution": "Some of these results are doubtful; see the notes after them.", "values": {"refractive_index_at_long_wavelengths": 2.15, "electronic_permittivity": 4.62, "refractive_index_at_589_nm": 2.22, "refractive_index_at_589_nm_by_polarisation": {"at 9° from c": 2.19, "along b": 2.2, "nearly perpendicular to the bc plane": 2.27}, "birefringence_at_long_wavelengths": 0.071, "birefringence_at_589_nm": 0.082, "abbe_number": null, "onset_of_direct_absorption_at_1_per_μm_eV": 3.26, "onset_above_band_gap_eV": 1.04, "onset_of_direct_absorption_at_10_per_μm_eV": 4.3, "direct_absorption_at_589_nm_per_μm": 0, "efficiency_of_an_ideal_solar_cell_0.5_μm_thick_by_direct_absorption_percent": 1.9}, "measured": ["Measured on FeO (Fm-3m): electronic permittivity 11.13 (298 K, IR reflectivity).", "Measured on FeO (rocksalt, Fm-3m): electronic permittivity 9.6 (nonstoichiometric Fe1-xO, infrared).", "Measured on FeO (wüstite, Fm-3m): refractive index 2.32 (at 589 nm).", "Measured on FeO (Fm-3m): refractive index 2.38 (at 550 nm).", "Measured on FeO (cubic, Fm-3m): refractive index 2.32 (at 589 nm, 298 K).", "Measured on FeO (Fm-3m): refractive index 2.32 (at 589 nm, approximate value)."], "structure": {"cell": {"a": 5.113, "b": 3.202, "c": 3.185, "beta": 127.23}, "sites": [["Fe", "2a", 0, 0, 0], ["O", "2d", 0, 0.5, 0.5]], "relaxed_in": "r²SCAN+U (U = 2.5 eV on Fe)", "starting_structure": "a measured one from the Crystallography Open Database"}, "ground_state": {"method": "r²SCAN+U", "program": "dft", "energy_above_hull_meV_per_atom": 28, "magnetic_order": "antiferromagnetic"}, "notes_on_the_results": {"notes": ["Every transition is moved up by 0.48 eV, which makes the least direct gap 2.62 eV, as in HSE06. The band gap in HSE06 is 2.22 eV, and without phonons nothing is absorbed between the two.", "The transition across r²SCAN+U's least direct gap is forbidden or nearly so: its Kane energy 2|p|²/m is under 0.01 eV. The first transition at that point whose mean Kane energy is 1 eV or more lies 2.17 eV higher.", "Direct absorption that is under 1 per μm, but can still matter in a thick piece, begins at the least direct gap of 2.62 eV.", "Some polarisation reaches 1 per μm at 3.13 eV, and at 4.14 eV all of them do, a spread of 1.01 eV.", "Up to 10 eV, the mean ε₂, smoothed, has peaks of 6.1 at 5.9 eV and 5.8 at 7.3 eV.", "The mean index rises by 0.0593 from 656 to 486 nm, for an Abbe number of 20.6, which doesn't count, since the crystal absorbs at or near those wavelengths.", "Sunlight (AM1.5G) offers 10.2 mA/cm² above the band gap of 2.22 eV, of which a film 500 nm thick on a mirror, with no reflection at its front, absorbs 1.1. With only the radiative loss of a perfect absorber with that gap, a film's efficiency would be 1.9%. That counts only direct absorption. With so indirect a gap a real film also absorbs with a phonon's help, as silicon does, and could be far more efficient.", "The remaining notes are on the crystal's structure and ground state.", "The crystal's structure is within 0.1 Å of space group I4/mmm.", "The crystal's relaxation began in space group R-3m with 2 atoms in the primitive cell, and didn't keep that symmetry.", "Another structure of this formula, one from the Materials Project in space group C2/c, lies 10 meV per atom below the crystal.", "The lowest calculated mixture of competing phases rests on the fitted energy of Fe, with which that metal's compounds are usually off by 0.1 eV for each of its atoms, and seldom by over 0.3. Alloys and other metal-rich compounds of Fe are left out in r²SCAN+U, and one of them might lower the mixture."]}, "run_times": {"this_property": ["HSE06 single point with band energies, 2 runs (4 atoms, 196 k-points, bands at 1 k-point, spin-polarised): 2.0 to 11 min each on 16 vCPUs (Intel Xeon).", "PBEsol+U single point, 2 runs (4 atoms, 64 k-points, spin-polarised): 6 to 7 s each on 4 vCPUs (Intel Xeon).", "PBEsol+U search for the lowest filling of the orbitals (4 atoms, 64 k-points, spin-polarised, light settings): 7 s on 4 vCPUs (Intel Xeon).", "r²SCAN+U single point with independent-particle optics, 2 runs (4 atoms, 864 k-points, spin-polarised): 43 s (1 k-point for the optics, 17 empty bands) and 6.2 min (21 empty bands) on 4 vCPUs (Intel Xeon).", "Together these used 4.0 vCPU-hours."]}}